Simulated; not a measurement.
{"formula": "IrAs2", "space_group": "P2_1/c", "property": "relaxed structure and ground state", "method": {"name": "r²SCAN", "program": "dft", "spin_orbit_shift_from": {"band gap": "r²SCAN+SOC", "formation energy": "r²SCAN+SOC"}, "in_general": "The crystal is relaxed with density functional theory in a plane-wave PAW code, using r²SCAN, a meta-GGA functional, with spin. DFT starts from a learned potential's guess (PET-MAD or PET-OMat) where that lies near the starting structure, and from the starting structure too where the guess goes far. A few collinear magnetic orders are tried wherever a moment survives, and the relaxation keeps the starting symmetry unless such an order lowers it. All this is at 0 K, for perfectly ordered crystals, without zero-point energy, spin–orbit coupling, a Hubbard U or long-range dispersion forces."}, "structure": {"cell": {"a": 6.09, "b": 6.097, "c": 6.189, "beta": 112.89}, "sites": [["Ir", "4e", 0.2275, 0.0004, 0.2085], ["As", "4e", 0.1616, 0.1291, 0.8161], ["As", "4e", 0.3456, 0.6256, 0.1265]], "relaxed_in": "r²SCAN", "starting_structure": "a measured one from the Crystallography Open Database", "before_relaxation": {"space_group": "P2_1/c", "cell": {"a": 6.055, "b": 6.072, "c": 6.159, "beta": 113.2}, "sites": [["Ir", "4e", 0.218, 0, 0.207], ["As", "4e", 0.162, 0.134, 0.818], ["As", "4e", 0.349, 0.625, 0.13]]}}, "values": {"volume_Å3_per_atom": 17.64, "density_g_per_cm3": 10.73, "formation_energy_eV_per_atom": -0.555, "cohesive_energy_eV_per_atom": 4.84, "band_gap_eV": 0.91, "least_direct_gap_eV": 1.2, "formation_energy_with_spin_orbit_eV_per_atom": -0.546, "band_gap_with_spin_orbit_eV": 0.87, "magnetic_order": "none"}, "measured": ["Measured at an unlisted temperature: a = 6.055 Å, b = 6.072 Å, c = 6.159 Å and β = 113.20° (Acta Chemica Scandinavica, 1971; COD 9009907). The relaxed volume is 1.7% larger. In the measured cell, the relaxed fractional coordinates put every atom within 0.06 Å of its measured place. One Ir atom's nearest Ir in the measured crystal lies at 2.86 Å, and in the relaxed one those two lie 2.96 Å apart. Either the calculation or the measurement may be at fault, since published coordinates are often much less sure than the cell."], "notes_on_the_results": {"notes": ["Relaxed IrAs₂: space group P2_1/c, 12 atoms in the primitive cell, 17.64 Å³ per atom, 10.73 g/cm³", "Neighbours: Ir has 6 As at 2.43 to 2.52 Å and 1 Ir at 2.96 Å [IrAs₆ octahedron, angles 81 to 105°]. As1 has 3 Ir (2 at 2.43 and 1 at 2.45 Å) and 1 As at 2.46 Å. As2 has 1 As at 2.46 Å and 3 Ir (2 at 2.51 and 1 at 2.52 Å).", "Formation energy: −0.555 eV per atom, from fcc Ir (space group Fm-3m) and black As (space group Cmce, not its usual form).", "Magnetism: no moments survive from a start with parallel spins.", "Band gap (r²SCAN): 0.91 eV, indirect, from the zone-boundary point k = (0.5, 0, 0) to Γ. The least direct gap is 1.20 eV, at a point near k = (0.43, 0.49, −0.54). Here k is in the reciprocal axes of the conventional cell.", "Band gap in r²SCAN, with spin–orbit coupling: 0.87 eV, against 0.91 eV without it. With it the least direct gap is 1.18 eV.", "In r²SCAN the coupling raises the formation energy by 0.009 eV per atom, to −0.546."]}, "run_times": {"this_calculation": ["r²SCAN single point, 4 runs (12 atoms): from 11 s (60 k-points) to 21 s (180 k-points) on 4 vCPUs (AMD EPYC), summing to 67 s.", "r²SCAN relaxation (12 atoms, 96 k-points, 7 steps): 9 s on 16 vCPUs (AMD EPYC).", "r²SCAN single point with band energies, 3 runs (12 atoms, 5×5×5 k-mesh): from 9 s (bands at 44 k-points) to 15 s (bands at 192 k-points) on 16 vCPUs (AMD EPYC), summing to 34 s.", "r²SCAN single point with band energies, 2 runs (12 atoms, 5×5×5 k-mesh): 19 s (bands at 26 k-points) and 20 s (bands at 27 k-points) on 4 vCPUs (AMD EPYC).", "r²SCAN+SOC single point with band energies (12 atoms, 60 k-points, bands at 15 k-points): 18 s on 16 vCPUs (AMD EPYC).", "Together these used 23 vCPU-minutes."]}}